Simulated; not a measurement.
{"formula": "Mo3Al4Ge2", "space_group": "C2", "property": "optical response and colour of a metal", "method": {"name": "r²SCAN", "program": "dft", "known_error": "In our tests on 21 metals, its reflectance near 633 nm missed the measured one by 4 percentage points in the median, but by 19 to 28 in copper, TiN and AuAl₂, and in an earlier test by 38 in VN."}, "notes": ["The spectrum is that of independent particles, without local fields or spin–orbit coupling. The free electrons' damping isn't calculated, but taken as 0.1 eV. The transitions between bands are smeared by 0.1 eV, and their lifetimes, which would smooth peaks and dips, are left out.", "A reflectance is a flat surface's at normal incidence, and the colour is that of its mirror reflection in daylight. They and ε are means over polarisations. The film is free-standing and has that mean ε, and the sunlight is AM1.5G. The sphere is far smaller than the wavelength, and a value for a range is a mean over photon energy. The dip is the lowest clear local minimum from 390 to 750 nm, and its place is only rough.", "The lowest plasmon is taken as the first energy at which ε₁ rises through zero with an ε₂ under 2, or under 5 if that zero is sharp. The strongest peak of energy loss can lie far higher. Over 8 eV ε₁ often grazes zero, so the plasmon can be many eV wide, and another zero could have counted. Its energy hasn't been tested against measurement."], "structure": {"cell": {"a": 4.83, "b": 8.362, "c": 6.693, "beta": 89.88}, "sites": [["Mo", "2a", 0, 0, 0], ["Mo", "4c", 0.2328, 0.2329, 0.3406], ["Al", "2a", 0, 0.3339, 0], ["Al", "2a", 0, 0.6689, 0], ["Al", "4c", 0.239, 0.9027, 0.3319], ["Ge", "4c", 0.2358, 0.5664, 0.3287]], "relaxed_in": "r²SCAN", "starting_structure": "a calculated one, made by putting other elements into a structure from the Materials Project or the Crystallography Open Database and relaxing it with the learned potential PET-OMat"}, "values": {"unscreened_plasma_energy_of_free_electrons_eV": 2.53, "least_unscreened_plasma_energy_over_polarisations_eV": 1.99, "polarisation_of_plasmon_and_onset": "in the direction in which the crystal conducts best", "lowest_plasmon_eV": 19.66, "interband_onset_eV": null, "reflectance_percent": {"450 nm": 44, "550 nm": 41, "633 nm": 44, "650 nm": 44}, "permittivity_at_633_nm": {"ε1": 10, "ε2": 16}, "dip_in_reflectance": {"wavelength_nm": 540, "reflectance_percent": 41}, "interband_ε2": {"0.5 eV": 25, "0.75 eV": 24, "1 eV": 28, "1.25 eV": 21, "1.5 eV": 18, "2 eV": 16, "3 eV": 17, "5 eV": 18}, "colour_CIELAB": {"L*": 71, "a*": 3, "b*": -2, "C*": 4}, "sunlight_absorbed_by_an_opaque_piece_percent": 53, "daylight_through_a_10_nm_film_percent": 30, "width_of_hyperbolic_range_eV": 0.0, "absorption_of_a_small_sphere_in_water_um2_per_um3": {"400 to 700 nm": 8.9, "700 to 1350 nm": 4.9}, "mean_interband_ε2_from_800_to_2500_nm": 23}, "ground_state": {"method": "r²SCAN", "program": "dft", "energy_above_hull_meV_per_atom": 45, "magnetic_order": "none"}, "notes_on_the_results": {"notes": ["The free electrons' plasma energy is 2.53 eV (3.1 nearly perpendicular to the ab plane, 2.3 at 3° from a and 2.0 along b). The plasmon is given for light polarised in the direction in which the crystal conducts best. That polarisation's ε₁ first rises through zero at 0.66 eV, but with an ε₂ of 20 that is too damped to count as a plasmon. The lowest zero that is sharp, or has little loss, is the plasmon at 19.66 eV.", "Up to 8 eV, the mean ε₂ of the transitions between bands has a local peak of 20 at 5.3 eV. For light polarised in the direction in which the crystal conducts best, the ε₂ of the transitions between bands is already over 1 at 0.3 eV, the lowest energy that is looked at, so no onset is given. A clear window, in which it stays under 1 just above the plasmon, is looked for only where the plasmon lies under 5 eV.", "At 633 nm, depending on the polarisation, the reflectance runs from 43 to 46%, a contrast of 3 points.", "The absorption of a small sphere of it in water has no strong, clear peak between 0.5 and 5 eV, but rises to 25 μm² per μm³ by 5 eV. The sphere's plasmon needs ε₁ near −3.5 and a small ε₂.", "From 5.32 eV to 5.69 eV, ε₁ is negative for one polarisation and positive for another, and that is the widest of several such stretches. But to count as hyperbolic it has to be larger in size than ε₂ in both, and no such range is 0.05 eV wide. Within that stretch it comes nearest at 5.60 eV, where ε is −1.5 + 20i at 39° from a and 1.5 + 20i at 39° from c."]}, "run_times": {"this_property": ["r²SCAN single point with independent-particle optics (9 atoms, 486 k-points, 99 bands, k·p interpolation between the k-points): 2.2 min on 4 vCPUs (AMD EPYC)."]}}